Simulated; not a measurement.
{"formula": "BaGe2P2", "space_group": "P4_2mc", "property": "dielectric response", "method": {"name": "r²SCAN perturbation theory, at 0 K", "program": "dft", "known_error": "In our tests against measurements, in r²SCAN, electronic permittivities of main-group and closed-shell compounds were typically 4% too high (65 crystals), and static ones under 20 were 4% off (85, mostly measured at room temperature)."}, "notes": ["In our tests on crystals that have gaps under 1.5 eV and no Pb or Bi, the electronic permittivity was up to 40% off.", "The indices and the reflectance, at normal incidence, hold well below the gap and above the vibrations, and the polarisability is by Clausius and Mossotti's relation. A single permittivity is a mean over directions, and the single index and the reflectance follow from the mean electronic permittivity. The principal indices are listed lowest first, and the birefringence is their spread.", "Tensors have x along a and y in the plane of a and b, and a Born tensor is that of the atom at its site's listed position, with a row for each direction of the field. An element's sites are numbered in the structure's order.", "The listed frequencies are harmonic, at Γ and transverse, with each degenerate set given once. Stability away from Γ wasn't calculated.", "The static permittivity is for a cell that keeps its shape, so it leaves out any part from a piezoelectric strain."], "caution": "Some of these results are doubtful; see the notes after them.", "structure": {"cell": {"a": 7.66, "c": 8.54}, "sites": [["Ba", "2a", 0, 0, 0], ["Ba", "2c", 0, 0.5, 0.0287], ["Ge", "4e", 0.1666, 0.5, 0.6174], ["Ge", "4e", 0.3321, 0.5, 0.369], ["P", "8f", 0.2349, 0.2503, 0.7588]], "relaxed_in": "r²SCAN", "starting_structure": "a measured one from the Crystallography Open Database"}, "values": {"static_permittivity": 18.4, "electronic_permittivity": 10.9, "ionic_permittivity": 7.55, "refractive_index": 3.29, "principal_refractive_indices": [3.202, 3.339, 3.339], "birefringence": 0.137, "reflectance_below_the_gap": 0.285, "electronic_polarisability_Å3_per_formula_unit": 22.9, "static_permittivity_tensor": [[19.1, 0, 0], [0, 19.1, 0], [0, 0, 16.9]], "electronic_permittivity_tensor": [[11.2, 0, 0], [0, 11.2, 0], [0, 0, 10.3]], "born_charges_e": [{"site": "Ba1", "mean": 3.37, "tensor": [[3.47, 0, 0], [0, 3.72, 0], [0, 0, 2.93]]}, {"site": "Ba2", "mean": 2.94, "tensor": [[3.57, 0, 0], [0, 1.96, 0], [0, 0, 3.29]]}, {"site": "Ge1", "mean": 1.07, "tensor": [[1.21, 0, 0.19], [0, 0.83, 0], [-0.04, 0, 1.17]]}, {"site": "Ge2", "mean": 1.15, "tensor": [[0.32, 0, -0.67], [0, 2.13, 0], [0.46, 0, 1.01]]}, {"site": "P", "mean": -2.69, "tensor": [[-2.92, -0.57, -0.31], [-0.2, -2.51, 0.18], [-0.17, 0.2, -2.65]]}], "infrared_active_frequencies_cm-1": [49, 57, 58, 73, 80, 94, 99, 106, 119, 154, 169, 177, 184, 192, 209, 253, 267, 320, 339, 339, 344, 345, 357], "permittivity_that_each_adds": [0.0, 0.1, 0.03, 2.19, 0.79, 0.03, 0.0, 0.21, 0.64, 0.92, 0.29, 0.63, 0.0, 0.49, 0.05, 0.01, 0.0, 0.18, 0.01, 0.38, 0.12, 0.23, 0.24], "other_optical_frequencies_cm-1": [68, 86, 103, 113, 135, 138, 156, 157, 160, 173, 197, 216, 272, 339, 340, 341, 347, 348, 361], "highest_polar_longitudinal_frequency_cm-1": 369}, "ground_state": {"method": "r²SCAN", "program": "dft", "energy_above_hull_meV_per_atom": 0, "magnetic_order": "none"}, "notes_on_the_results": {"notes": ["The k-mesh may be coarse for the vibrations. It wasn't refined further, since a small error in their forces would change the static permittivity by under 4%.", "The least direct gap is only 0.96 eV in r²SCAN, whose gaps are usually too narrow, so the electronic permittivity and the figures that follow from it may be too large. In our tests r²SCAN's ε∞ was 7% above measurement in GaAs, but 29% in Cu₂O, whose band edge has d states.", "Of the 7.55 that the ions add to the mean permittivity, 2.19 comes from the vibration at 73 cm⁻¹ (kinetic energy 56% Ba and 38% Ge), 0.92 from that at 154 cm⁻¹ (70% Ge and 24% P) and 0.79 from that at 80 cm⁻¹ (56% Ba and 39% Ge). The polar vibrations' mean frequency, weighted by what each adds and taken over inverse squares, is 101 cm⁻¹.", "The lowest optical vibration's kinetic energy is 98% Ba, and the highest one's 82% P and 18% Ge.", "The remaining notes are on the crystal's structure and ground state.", "At its size, the gap in r²SCAN is typically 20 to 40% too narrow, by our tests, and can be under half the real one."]}, "run_times": {"this_property": ["r²SCAN DFPT Γ-point phonons, permittivity and Born charges with their ground state (20 atoms, 48 k-points, 192-point k-mesh for the density and further k-points of its own for the field's response): 12 min on 4 vCPUs (Intel Xeon 6975P-C)."]}}